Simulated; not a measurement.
{"film": "amorphous In–Ga–Zn oxide (In:Ga:Zn = 2:1:3)", "defect": "an oxygen vacancy", "method": "Plane-wave PAW DFT in VASP 6.6.1, with the potentials In_d, Ga_d_GW, Zn, O and H, at 450 eV, in a periodic amorphous cell of about 72 metal atoms, made self-consistent at the one k-point (¼, ¼, ¼). Each run begins with a rough one in PBEsol, which in a charged cell gives a BRMIX warning, as it starts from neutral atoms. Every run is a single point at a structure that r²SCAN relaxed in our DFT code, in a cell that a learned potential had quenched. A defect's structure is a minimum from a search about one site. It needn't be the lowest there, nor its charge the stable one. The cell has one defect for about 100 O, and a uniform background cancels any charge. Its O are matched to the perfect film's by the least movement, which also names any vacant site, and a distance from the defect is from the nearest of that site and its H. r²SCAN and LAK are meta-GGAs, and HSE06 is a screened hybrid. A shift is a core electron's binding energy, as XPS sees it, less its element's mean in the perfect cell. An initial-state shift has no hole, and is that of the depth of r²SCAN's 1s level, for the metals too. A shift with the hole comes from the cost in total energy of taking an electron from one atom's O 1s, In 3d, Ga 2p or Zn 2p shell and out of the cell, while the valence electrons relax, without spin, and the atoms and the other core electrons are held. That cost less the 1s level's depth is set against its mean over eight O, or two atoms of that metal, drawn at random from the perfect cell, and the difference is added to the initial-state shift. A defect's cell is aligned with the perfect one on the levels of the half of the atoms that lie furthest from the defect. The atoms described are any hydroxyl's O, the nearest metal to any H on metal and, where electrons are trapped, the nearby metal or pair of metals whose spheres gain most s electrons in r²SCAN. Beside an H, those must also match the metals that hold the electrons in our DFT code. If that leaves no O or no metal, the most changed one is added, which is that within 4 Å whose 1s level the defect moves most, up or down. In, Ga and Zn count as bonded to O within 2.65, 2.35 and 2.5 Å, and to H within 2.45, 2.2 and 2.25, and H to O within 1.3.", "film's_making": "The film is modelled by 7 cubic, periodic and stoichiometric cells of 162 atoms, with no surface and no hydrogen of their own. A learned potential cooled each from a melt, at 10 K/ps from 1,900 to 700 K, at no pressure. 3 more of this film's cells were dropped for beginning to crystallise. r²SCAN relaxed the cells to zero pressure, though a cube keeps a shear stress of about 1 GPa, and aged them: it put a vacancy (neutral, and +2) or a proton at each O, or a hydride beside each metal atom, relaxed, undid that and relaxed again, and kept any form that was over 0.04 eV lower with no O–O or metal–metal bond. A wider search can still find lower ones. A sputtered or ALD film isn't made so, and its structure may differ.", "known_errors": "An initial-state shift can have the wrong sign beside a defect: in our first 450 or so defects, r²SCAN's hole added 0.4 to 1.0 eV at a hydroxyl, and took 0.3 to 1.0 eV from a metal with trapped electrons, 0.2 ± 0.1 from a hydride's metal and 0.1 ± 0.2 from an O beside a vacancy. Beside a charged defect that was alone, with no free carriers, the shifts would be roughly 0.2 eV higher for each positive charge and lower for each negative one, which can be 100% of them, and that isn't added. The few drawn atoms leave the zero of the shifts with a hole unsure by about 0.04 eV, or 8% of a shift of 0.5 eV. In five defects' cells, a cutoff of 600 eV or four k-points moved r²SCAN's shifts by at most 0.01 eV, or 2% of their mean size. Between gases, such shifts were within about 5% of those of PySCF with all electrons, though each metal had only two or three gases. No larger cell was tried, and no second code has repeated a film.", "lab_check": "Against hydroxyls' measured O 1s shifts in eight crystalline hydroxides and oxyhydroxides, r²SCAN's were 14% (0.16 eV) off on average, mostly too small, which passes our bar of 25%. LAK's and HSE06's were 12% off. In amorphous InGaZnO₄, ZnGa₂O₄ and ZnAl₂O₄, seven separations of O 1s from a metal's line, less the same in that metal's own oxide, were 92% (0.23 eV) off in r²SCAN, which misses that bar, though the sources themselves scatter by 0.1 to 0.3 eV. The shifts of metal–metal bonds in GaSe and InSe had the right sign and were 33% too small, but are too few for a test. No shift at a vacancy or a hydride was checked.", "series": "XPS shifts: oxygen vacancies in amorphous In–Ga–Zn oxide (In:Ga:Zn = 2:1:3)", "cell": {"name": "cell 7, site 80", "atoms_with_no_defect": "In24 Ga12 Zn36 O90", "side_Å": 12.76, "film's_density_g/cm³": 6.06}, "charge": "0", "metals_about_the_vacant_site_in_the_perfect_film": "GaZn2", "atoms_within_4_Å_of_the_defect_or_described_below,_by_their_numbers_in_this_cell,_xyz_in_Å": "the vacant site: 0.00 0.00 0.00; Ga 33: -0.61 -1.07 -0.65; Zn 50: -0.58 0.95 0.98; Zn 65: 1.66 1.02 -0.74; O 133: 0.13 2.46 -0.24; O 151: 2.42 -0.65 0.18; O 146: 0.71 -1.76 -1.97; O 156: -0.47 -2.81 0.10; O 121: 0.97 1.70 2.23; Zn 64: 1.91 -1.54 1.84; O 123: -2.25 -1.37 -1.61; O 74: -1.44 1.61 -2.51; O 73: -2.06 1.90 1.77; O 78: 1.70 0.95 -2.75; O 142: 0.38 -1.69 3.01; In 16: 2.14 -2.68 -0.85; Ga 34: -1.20 3.03 -1.39; O 83: 2.94 2.26 0.10; Zn 69: -3.61 -0.13 -1.12; Zn 46: -0.44 -3.30 2.00", "atoms": [{"line": "O 1s of atom 133", "is": "the most changed O within 4 Å", "neighbours_(and_how_many_O_each_metal_has)": "Ga at 1.85 Å (4 O), Zn at 2.06 Å (3 O), In at 2.12 Å (5 O), Zn at 2.16 Å (4 O)", "from_the_defect_Å": 2.47, "in_the_perfect_film": "Ga at 1.81 Å (4 O), Zn at 2.03 Å (4 O), In at 2.07 Å (5 O)", "moved_from_there_Å": 0.31, "initial-state_shift_in_r²SCAN_eV": 0.25, "of_which_the_change_from_the_perfect_film_eV": 0.62, "shift_with_the_hole_eV": {"r²SCAN": 0.19, "LAK": 0.16, "HSE06": 0.2}}, {"line": "Ga 2p of atom 33", "is": "a metal with a share of the trapped electrons", "neighbours": "O at 1.91, 1.92 and 1.99 Å; nearest metal Zn at 2.59 Å", "from_the_defect_Å": 1.39, "in_the_perfect_film": "O at 1.78, 1.84, 1.85 and 1.92 Å; nearest metal Zn at 3.04 Å", "moved_from_there_Å": 0.44, "s_electrons_gained_in_r²SCAN": 0.1, "initial-state_shift_in_r²SCAN_eV": 0.15, "of_which_the_change_from_the_perfect_film_eV": 0.31, "shift_with_the_hole_eV": {"r²SCAN": -0.37, "LAK": -0.39, "HSE06": -0.43}}], "other_atoms_within_4_Å": {"columns": "the atom (and its neighbours), its distance from the defect in Å, its initial-state shift in r²SCAN, and the change in that from the perfect film, in eV", "rows": ["Zn 50 (3 O, was 4 O) 1.48 0.55 0.93", "Zn 65 (4 O) 2.08 0.46 0.66", "O 151 (InZn3) 2.51 0.24 0.31", "O 146 (In2Ga, was In2GaZn) 2.74 0.02 -0.39", "O 156 (InGaZn) 2.86 -0.29 -0.01", "O 121 (In3Zn) 2.96 -0.16 0.05", "Zn 64 (4 O) 3.07 0.33 0.11", "O 123 (InGaZn2, was GaZn2) 3.08 -0.04 -0.09", "O 74 (InGaZn) 3.31 -0.20 0.02", "O 73 (InZn2) 3.32 -0.72 -0.05", "O 78 (In2Zn2) 3.37 0.42 0.05", "O 142 (Zn4) 3.47 -0.27 -0.01", "In 16 (5 O) 3.53 0.05 -0.02", "Ga 34 (4 O) 3.54 0.03 0.20", "O 83 (InGaZn) 3.71 0.09 0.08", "Zn 69 (3 O) 3.78 0.51 0.00", "Zn 46 (4 O) 3.88 -0.35 0.01"]}, "initial-state_shifts_in_r²SCAN_of_the_cell's_89_O": {"mean_change_from_the_perfect_film_of_the_11_within_4_Å_eV": 0.05, "greatest_eV": {"here": 0.86, "at_the_same_sites_in_the_perfect_film": 0.89}, "number_over_+0.8_eV": {"here": 2, "at_the_same_sites_in_the_perfect_film": 1}}, "mean_seconds_for_one_hole_on_16_vCPUs,_with_the_last_two_starting_from_r²SCAN's_orbitals": {"the start in PBEsol": 190, "r²SCAN": 301, "LAK": 368, "HSE06": 2011}, "run_times": ["r²SCAN ground state, with core levels and field gradients, in VASP, 2 runs (161 to 162 atoms): 465 to 669 s each on 16 vCPUs (AMD EPYC, Intel Xeon).", "single points with a core hole in r²SCAN, then LAK, then HSE06, in VASP, 2 runs (161 atoms): 2,484 to 3,259 s each on 16 vCPUs (AMD EPYC).", "LAK ground state, with core levels and field gradients, in VASP (161 atoms): 603 s on 16 vCPUs (Intel Xeon).", "HSE06 ground state, with core levels and field gradients, in VASP (161 atoms): 3,115 s on 16 vCPUs (AMD EPYC)."]}